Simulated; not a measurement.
{"formula": "CsTl2TeSe", "space_group": "P2_1/m", "property": "optical response and colour of a metal", "method": {"name": "r²SCAN+rVV10", "program": "dft", "known_error": "In our tests on 21 metals, its reflectance near 633 nm missed the measured one by 4 percentage points in the median, but by 19 to 28 in copper, TiN and AuAl₂, and in an earlier test by 38 in VN."}, "notes": ["The spectrum is that of independent particles, without local fields or spin–orbit coupling. The free electrons' damping isn't calculated, but taken as 0.1 eV. The transitions between bands are smeared by 0.1 eV, and their lifetimes, which would smooth peaks and dips, are left out.", "A reflectance is a flat surface's at normal incidence, and the colour is that of its mirror reflection in daylight. They and ε are means over polarisations. The film is free-standing and has that mean ε, and the sunlight is AM1.5G. The sphere is far smaller than the wavelength, and a value for a range is a mean over photon energy. The dip is the lowest clear local minimum from 390 to 750 nm, and its place is only rough.", "The lowest plasmon is taken as the first energy at which ε₁ rises through zero with an ε₂ under 2, or under 5 if that zero is sharp. The strongest peak of energy loss can lie far higher. Over 8 eV ε₁ often grazes zero, so the plasmon can be many eV wide, and another zero could have counted. Its energy hasn't been tested against measurement."], "caution": "Some of these results are doubtful; see the notes after them.", "values": {"unscreened_plasma_energy_of_free_electrons_eV": 2.3, "least_unscreened_plasma_energy_over_polarisations_eV": 0.34, "polarisation_of_plasmon_and_onset": "in the direction in which the crystal conducts best", "lowest_plasmon_eV": 8.18, "interband_onset_eV": 0.99, "reflectance_percent": {"450 nm": 29, "550 nm": 26, "633 nm": 28, "650 nm": 28}, "permittivity_at_633_nm": {"ε1": 6.8, "ε2": 5.1}, "dip_in_reflectance": {"wavelength_nm": 530, "reflectance_percent": 25}, "interband_ε2": {"0.5 eV": 0.69, "0.75 eV": 0.93, "1 eV": 0.62, "1.25 eV": 1.9, "1.5 eV": 3.5, "2 eV": 5.0, "3 eV": 5.2, "5 eV": 7.7}, "colour_CIELAB": {"L*": 59, "a*": 3, "b*": -3, "C*": 4}, "sunlight_absorbed_by_an_opaque_piece_percent": 70, "daylight_through_a_10_nm_film_percent": 58, "width_of_hyperbolic_range_eV": 0.72, "absorption_of_a_small_sphere_in_water_um2_per_um3": {"400 to 700 nm": 10, "700 to 1350 nm": 6.1}, "mean_interband_ε2_from_800_to_2500_nm": 1.4}, "structure": {"cell": {"a": 8.053, "b": 5.475, "c": 8.645, "beta": 89.53}, "sites": [["Cs", "2e", 0.0027, 0.25, 0.2897], ["Tl", "2e", 0.3365, 0.25, 0.9353], ["Tl", "2e", 0.5053, 0.25, 0.3329], ["Te", "2e", 0.7237, 0.25, 0.9263], ["Se", "2e", 0.2851, 0.25, 0.6167]], "relaxed_in": "r²SCAN+rVV10", "starting_structure": "a calculated one from the Alexandria database"}, "ground_state": {"method": "r²SCAN+rVV10", "program": "dft", "energy_above_hull_meV_per_atom": 49, "magnetic_order": "none"}, "notes_on_the_results": {"notes": ["The free electrons' plasma energy is 2.30 eV (3.9 along b, 0.7 at 10° from c and 0.3 nearly perpendicular to the bc plane). The plasmon is given for light polarised in the direction in which the crystal conducts best. That polarisation's ε₁ first rises through zero at 1.18 eV, but with an ε₂ of 3.5 that is too damped to count as a plasmon. With such a loss a zero counts only if its width is under a fifth of its energy, and this one's width is 0.53 eV. The lowest zero that is sharp, or has little loss, is the plasmon at 8.18 eV.", "Up to 8 eV, the mean ε₂ of the transitions between bands has a local peak of 9.7 at 3.8 eV. For light polarised in the direction in which the crystal conducts best, the ε₂ of the transitions between bands first reaches 1 at 0.99 eV. A clear window, in which it stays under 1 just above the plasmon, is looked for only where the plasmon lies under 5 eV.", "At 633 nm, depending on the polarisation, the reflectance runs from 27 to 29%, a contrast of 2 points.", "Between 0.5 and 5 eV, a small sphere of it in water absorbs with its most prominent peak at 1.00 eV, where its cross-section for each volume is 14 μm² per μm³ and ε is −3.6 + 2.6i for the polarisation that absorbs most. By 5 eV that cross-section has risen further, to 59. The sphere's plasmon needs ε₁ near −3.5 and a small ε₂.", "From 0.3 eV, the lowest energy that is looked at, to 1.02 eV the crystal is hyperbolic: ε₁ is negative for one polarisation and positive for another, and in both larger in size than ε₂. The loss matters least at 0.72 eV, where ε is −19 + 4.2i along b and 6.3 + 0.97i at 14° from a. Its upper end is set by the negative ε₁, and just beyond it ε is −2.7 + 2.9i along b.", "Its free electrons move almost only along one direction. Such a metal often opens a gap by a Peierls distortion, which needs a larger cell or less symmetry than the relaxation allows."]}, "run_times": {"this_property": ["r²SCAN+rVV10 single point with independent-particle optics (10 atoms, 168 k-points, 84-point k-mesh for the optics, 168 bands, k·p interpolation between the k-points): 64 s on 16 vCPUs (Intel Xeon)."]}}